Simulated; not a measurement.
{"formula": "Rb3KMg2Cl8", "space_group": "P-3m1", "property": "effective masses", "method": {"name": "r²SCAN+rVV10 without spin–orbit coupling or phonons, as the bare bands' conductivity masses, averaged over each edge's carriers at 300 K", "program": "The DFT code and BoltzTraP2 26.3.1", "known_error": "We have no test on bands as narrow as its holes', whose masses depend strongly on the functional, and whose real carriers often hop as small polarons, while in our tests the electrons' masses of 12 semiconductors were 8% off HSE06's."}, "notes": ["A carrier's mass is the harmonic mean over directions.", "The distance to the next band is the least at one k-point, among the states within 0.1 eV of the edge.", "A density-of-states mass gives the effective density of states at 300 K, and can lie under the conductivity mass where a band isn't parabolic.", "Spin–orbit coupling splits a degenerate valence top, and can make the holes' density-of-states mass lighter.", "The remaining notes are on the crystal's structure and ground state.", "The gap of a halide in r²SCAN+rVV10 is typically 25 to 35% too narrow, by our tests."], "structure": {"cell": {"a": 7.437, "c": 9.306}, "sites": [["Rb", "1a", 0, 0, 0], ["Rb", "2d", "1/3", "2/3", 0.3915], ["K", "1b", 0, 0, 0.5], ["Mg", "2d", "1/3", "2/3", 0.8155], ["Cl", "2d", "1/3", "2/3", 0.0597], ["Cl", "6i", 0.1713, 0.8287, 0.7043]], "relaxed_in": "r²SCAN+rVV10", "starting_structure": "a calculated one from the Alexandria database"}, "values": {"electron_mass_mₑ": 0.46, "electron_masses_by_direction_mₑ": {"in the ab plane": 0.46, "along c": 0.45}, "electron_density_of_states_mass_mₑ": 0.45, "effective_density_of_conduction_states_at_300_K_per_cm3": 7.6e+18, "conduction_bottom_at": "Γ", "distance_to_the_next_conduction_band_eV": 1.79, "hole_mass_mₑ": 30, "hole_masses_by_direction_mₑ": {"in the ab plane": 29, "along c": 35}, "hole_density_of_states_mass_mₑ": 20, "effective_density_of_valence_states_at_300_K_per_cm3": 2.3e+21, "valence_top_at": "Γ", "distance_to_the_next_valence_band_eV": 0.0}, "ground_state": {"method": "r²SCAN+rVV10", "program": "dft", "energy_above_hull_meV_per_atom": 86, "magnetic_order": "none"}, "notes_on_the_results": {"notes": ["Two bands meet at the valence top, to within 5 meV."]}, "run_times": {"this_property": ["r²SCAN+rVV10 single point with band energies, 5 runs (14 atoms, 18 k-points): from 6 s (bands at 24 k-points) to 27 s (bands at 320 k-points) on 16 vCPUs (Intel Xeon), summing to 76 s.", "r²SCAN+rVV10 single point with band energies (14 atoms, 18 k-points, bands at 1 k-point): 13 s on 4 vCPUs (Intel Xeon).", "BoltzTraP2, band interpolation and Boltzmann transport (14 atoms, 11 bands, 187 irreducible k-points): 5 s on 4 vCPUs (Intel Xeon).", "Together these used 21 vCPU-minutes."]}}